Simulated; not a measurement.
{"formula": "CaLaIr2Ga", "space_group": "Imm2", "property": "surface energy and work function", "of": {"face": "(1 0 1)", "terminations": ["half a plane of Ga, with La at 0.72 Å beneath it as cut", "half a plane of Ga, with Ca at 0.75 Å beneath it as cut"]}, "method": {"name": "r²SCAN on a slab", "program": "dft", "known_error": "In our r²SCAN tests, work functions were 0.2 eV too low on average and up to 0.7 (37 faces of 16 crystals), and five elements' mean surface energies within 21% of measurement; compounds' are untested."}, "notes": ["The surface stress is rough: in our test on one face of a metal, it went from 0.8 to 1.9 N/m with the mesh and the thickness.", "The cut leaves half of one plane on each side, and a face that ends in a whole plane can have very different values.", "The slab's two sides differ, so its energy and stress are their means, and any pair of numbers is in the order of the terminations.", "The slab is bare and stoichiometric. A learned potential (PET-OMat) chose its cut and starting positions, from which r²SCAN relaxed it, with its middle held. A reconstruction may have been missed, and no other thickness was tried.", "The values leave out spin–orbit coupling."], "values": {"mean_surface_energy_J_per_m2": 1.14, "work_function_eV": [2.69, 2.92], "mean_tensile_surface_stress_averaged_over_directions_N_per_m": 2.2, "outer_atoms_move_out_from_slab_middle_A": [{"Ga": -0.28}, {"Ga": -0.26}]}, "structure": {"cell": {"a": 4.092, "b": 5.834, "c": 8.916}, "sites": [["Ca", "2a", 0, 0, 0], ["La", "2a", 0, 0, 0.3966], ["Ir", "4d", 0, 0.2611, 0.7023], ["Ga", "2b", 0, 0.5, 0.2025]], "relaxed_in": "r²SCAN", "starting_structure": "a guess, made by putting other elements into another crystal's structure, and relaxing or resizing it with learned potentials", "slab": {"atoms": 40, "thickness_A": 14.9, "surface_cell": {"a": 5.83, "b": 9.81, "gamma": 90.0}}}, "ground_state": {"method": "r²SCAN", "program": "dft", "energy_above_hull_meV_per_atom": 0, "magnetic_order": "none"}, "notes_on_the_results": {"notes": ["The cut breaks 10.5 Ca–La (3.54 to 3.68 Å), 7.0 Ca–Ga (3.35 to 3.43 Å), 7.0 Ca–Ir (3.06 Å), 7.0 Ir–Ga (2.55 Å), 7.0 La–Ga (3.39 to 3.41 Å) and 7.0 La–Ir (3.02 Å) bonds per nm², for the two new faces together.", "Another cut of this face gives 1.13 J/m², as the mean of its two sides."]}, "run_times": {"this_property": ["The learned potential PET-OMat, first guess at the structure, which DFT may not use (5 atoms): 9 s on 4 vCPUs (AMD EPYC).", "The learned potential PET-OMat, screening and relaxations of candidate slabs, 3 runs (at most 112 atoms): from 29 s (1 face) to 1.8 min (12 faces) on 16 vCPUs (AMD EPYC), summing to 2.9 min.", "r²SCAN relaxation in a fixed cell, 5 runs (cell with vacuum): from 62 s (20 atoms, 63 k-points, 5 steps) to 3.4 min (40 atoms, 28 k-points, 7 steps) on 16 vCPUs (Intel Xeon), summing to 10 min.", "r²SCAN single point, 8 runs: from 29 s (5 atoms, 14×14×14 k-mesh) to 2.9 min (30 atoms, 70 k-points, cell with vacuum) on 16 vCPUs, summing to 12 min.", "r²SCAN single point, 2 runs (5 atoms): 80 s (1,800 k-points) and 2.8 min (2,100 k-points) on 4 vCPUs (Intel Xeon).", "Together these used 6.9 vCPU-hours.", "These runs were for 5 cuts of its faces together."]}}